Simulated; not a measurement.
{"formula": "Ba3N2", "space_group": "P-3m1", "property": "optical response and colour of a metal", "method": {"name": "r²SCAN+rVV10", "program": "dft", "known_error": "In our tests on 21 metals, its reflectance near 633 nm missed the measured one by 4 percentage points in the median, but by 19 to 28 in copper, TiN and AuAl₂, and in an earlier test by 38 in VN."}, "notes": ["The spectrum is that of independent particles, without local fields or spin–orbit coupling. The free electrons' damping isn't calculated, but taken as 0.1 eV. The transitions between bands are smeared by 0.1 eV, and their lifetimes, which would smooth peaks and dips, are left out.", "A reflectance is a flat surface's at normal incidence, and the colour is that of its mirror reflection in daylight. They and ε are means over polarisations. The film is free-standing and has that mean ε, and the sunlight is AM1.5G. The sphere is far smaller than the wavelength, and a value for a range is a mean over photon energy. The dip is the lowest clear local minimum from 390 to 750 nm, and its place is only rough.", "These are the figures of the magnetic order that is given, and can change much with that order. The plasma energy and colour can be far off if the moments are false. Local fields would change ε most for light polarised perpendicular to its layers.", "The lowest plasmon is taken as the first energy at which ε₁ rises through zero with an ε₂ under 2, or under 5 if that zero is sharp. The strongest peak of energy loss can lie far higher. Over 8 eV ε₁ often grazes zero, so the plasmon can be many eV wide, and another zero could have counted. Its energy hasn't been tested against measurement."], "caution": "The crystal's structure or ground state is in some doubt; see the notes after the results.", "values": {"unscreened_plasma_energy_of_free_electrons_eV": 1.38, "least_unscreened_plasma_energy_over_polarisations_eV": 0.48, "polarisation_of_plasmon_and_onset": "across c", "lowest_plasmon_eV": 8.5, "interband_onset_eV": null, "reflectance_percent": {"450 nm": 24, "550 nm": 20, "633 nm": 24, "650 nm": 26}, "permittivity_at_633_nm": {"ε1": 2.4, "ε2": 5.0}, "dip_in_reflectance": {"wavelength_nm": 560, "reflectance_percent": 19}, "interband_ε2": {"0.5 eV": 1.9, "0.75 eV": 15, "1 eV": 11, "1.25 eV": 11, "1.5 eV": 8.0, "2 eV": 4.6, "3 eV": 5.0, "5 eV": 2.8}, "colour_CIELAB": {"L*": 53, "a*": 3, "b*": -5, "C*": 6}, "sunlight_absorbed_by_an_opaque_piece_percent": 70, "daylight_through_a_10_nm_film_percent": 64, "width_of_hyperbolic_range_eV": 0.01, "absorption_of_a_small_sphere_in_water_um2_per_um3": {"400 to 700 nm": 17, "700 to 1350 nm": 10}, "mean_interband_ε2_from_800_to_2500_nm": 10}, "structure": {"cell": {"a": 3.957, "c": 10.665}, "sites": [["Ba", "1a", 0, 0, 0], ["Ba", "2d", "1/3", "2/3", 0.2902], ["N", "2d", "1/3", "2/3", 0.8264]], "relaxed_in": "r²SCAN+rVV10", "starting_structure": "a calculated one from the Alexandria database"}, "ground_state": {"method": "r²SCAN+rVV10", "program": "dft", "energy_above_hull_meV_per_atom": 84, "magnetic_order": "ferromagnetic", "kind_of_order_is_decided_in_this_method": false}, "notes_on_the_results": {"notes": ["The free electrons' plasma energy is 1.38 eV (1.7 across c and 0.5 along c). The plasmon is given for light polarised across c, where the crystal conducts best. That polarisation's ε₁ first rises through zero at 0.41 eV, but with an ε₂ of 5.4 that is too damped to count as a plasmon. The lowest zero that is sharp, or has little loss, is the plasmon at 8.50 eV.", "Up to 8 eV, the mean ε₂ of the transitions between bands has local peaks of 15 at 0.8 eV, 5.6 at 4.1 eV and 5.2 at 7.4 eV. For light polarised across c, the ε₂ of the transitions between bands is already over 1 at 0.3 eV, the lowest energy that is looked at, so no onset is given. A clear window, in which it stays under 1 just above the plasmon, is looked for only where the plasmon lies under 5 eV.", "At 633 nm, depending on the polarisation, it reflects 22% across c and 29% along c, a contrast of 7 points.", "Between 0.5 and 5 eV, a small sphere of it in water absorbs with its most prominent peak at 4.40 eV, where its cross-section for each volume is 55 μm² per μm³ and ε is −0.26 + 4.7i for the polarisation that absorbs most. The sphere's plasmon needs ε₁ near −3.5 and a small ε₂.", "From 4.29 eV to 4.44 eV, ε₁ is negative for one polarisation and positive for another, and that is the widest of several such stretches. But to count as hyperbolic it has to be larger in size than ε₂ in both, and no such range is 0.05 eV wide. Within that stretch it comes nearest at 4.36 eV, where ε is −0.34 + 5.2i across c and 1.8 + 2.1i along c.", "The remaining notes are on the crystal's structure and ground state.", "The magnetic order is undecided, since the lowest states are too close to rank with confidence. DFT often gives a metal weak moments that the real one lacks, so this one's may not be real."]}, "run_times": {"this_property": ["r²SCAN+rVV10 single point with independent-particle optics (5 atoms, 845 k-points, 76 bands, k·p interpolation between the k-points, spin-polarised): 23 s on 16 vCPUs (AMD EPYC)."]}}